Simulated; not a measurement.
{"formula": "Sr2Cu4SnAs3", "space_group": "P-4m2", "property": "electric field gradients and quadrupole couplings", "method": {"name": "r²SCAN", "program": "dft", "known_error": "In our tests on 74 crystals, 83 quadrupole couplings of various elements lay typically 10% from the measured ones, and within 25% four times in five, though small ones can be far off."}, "notes": ["The gradients are for atoms at rest. Vzz is the tensor's principal value of largest size. A coupling is the size of eQVzz/h, for the isotope's tabulated quadrupole moment Q (Stone, IAEA, INDC(NDS)-0833, 2021). A site's number counts its element's sites in the structure's order.", "Spin–orbit coupling is left out, which can move the gradients at and beside Sn. In our tests it moved some heavy elements' by next to nothing, and Bi's in Bi₂Se₃ by over half."], "caution": "Some of these results are doubtful; see the notes after them.", "structure": {"cell": {"a": 4.297, "c": 10.509}, "sites": [["Sr", "2g", 0, 0.5, 0.2329], ["Cu", "1a", 0, 0, 0], ["Cu", "1b", 0.5, 0.5, 0], ["Cu", "2g", 0, 0.5, 0.6434], ["Sn", "1c", 0.5, 0.5, 0.5], ["As", "1d", 0, 0, 0.5], ["As", "2g", 0, 0.5, 0.8731]], "relaxed_in": "r²SCAN", "starting_structure": "a calculated one from the Alexandria database"}, "values": {"sites": {"Sr": {"Vzz_1e21_V_per_m2": 2.2, "asymmetry": 0.68, "isotope": "87Sr", "quadrupole_coupling_size_MHz": 16.2, "highest_NQR_line_MHz": 2.6}, "Cu1": {"Vzz_1e21_V_per_m2": 0.75, "asymmetry": 0.0, "Vzz_axis": "along c", "isotope": "63Cu", "quadrupole_coupling_size_MHz": 3.97, "highest_NQR_line_MHz": 1.99}, "Cu2": {"Vzz_1e21_V_per_m2": 0.71, "asymmetry": 0.0, "Vzz_axis": "along c", "isotope": "63Cu", "quadrupole_coupling_size_MHz": 3.8, "highest_NQR_line_MHz": 1.9}, "Cu3": {"Vzz_1e21_V_per_m2": -3.53, "asymmetry": 0.12, "Vzz_axis": "along c (towards a neighbouring As)", "isotope": "63Cu", "quadrupole_coupling_size_MHz": 18.8, "highest_NQR_line_MHz": 9.42}, "Sn": {"Vzz_1e21_V_per_m2": -27.1, "asymmetry": 0.0}, "As1": {"Vzz_1e21_V_per_m2": -13.3, "asymmetry": 0.0, "isotope": "75As", "quadrupole_coupling_size_MHz": 99.8, "highest_NQR_line_MHz": 49.9}, "As2": {"Vzz_1e21_V_per_m2": 1.58, "asymmetry": 0.52, "isotope": "75As", "quadrupole_coupling_size_MHz": 11.9, "highest_NQR_line_MHz": 6.19}}}, "ground_state": {"method": "r²SCAN", "program": "dft", "energy_above_hull_meV_per_atom": 35, "magnetic_order": "none"}, "notes_on_the_results": {"notes": ["By Löwdin's projections, Cu1's d orbitals hold 9.76 electrons, and dxy + dx²−y² − (dxz + dyz)/2 − dz² is +0.02, with z along the axis of Vzz; Cu2's d orbitals hold 9.76 electrons, and dxy + dx²−y² − (dxz + dyz)/2 − dz² is +0.02, with z along the axis of Vzz; Cu3's d orbitals hold 9.74 electrons, and dxy + dx²−y² − (dxz + dyz)/2 − dz² is 0.00, with z along the axis of Vzz. These counts move charge from anions to cations, so they compare only between sites with like neighbours, and to about 0.03 electron. A positive imbalance makes Vzz more positive, but uneven p orbitals, which aren't counted, often outweigh it.", "At Sr, Sn, As1 and As2, a coarser mesh of k-points may change the gradient by up to a quarter, or by 0.04 × 10²¹ V/m² where it is small."]}, "run_times": {"this_property": ["r²SCAN single point with electric field gradients (10 atoms, 2,000 k-points): 29 s on 16 vCPUs (AMD EPYC).", "r²SCAN single point with electric field gradients (10 atoms, 968 k-points): 66 s on 4 vCPUs (AMD EPYC).", "r²SCAN single point (10 atoms, 432 k-points): 49 s on 4 vCPUs (AMD EPYC).", "Together these used 15 vCPU-minutes."]}}